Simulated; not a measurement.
{"formula": "BaZnGa2Si", "space_group": "Imm2", "property": "optical response and colour of a metal", "method": {"name": "r²SCAN", "program": "dft", "known_error": "In our tests on 21 metals, its reflectance near 633 nm missed the measured one by 4 percentage points in the median, but by 19 to 28 in copper, TiN and AuAl₂, and in an earlier test by 38 in VN."}, "notes": ["The spectrum is that of independent particles, without local fields or spin–orbit coupling. The free electrons' damping isn't calculated, but taken as 0.1 eV. The transitions between bands are smeared by 0.1 eV, and their lifetimes, which would smooth peaks and dips, are left out.", "A reflectance is a flat surface's at normal incidence, and the colour is that of its mirror reflection in daylight. They and ε are means over polarisations. The film is free-standing and has that mean ε, and the sunlight is AM1.5G. The sphere is far smaller than the wavelength, and a value for a range is a mean over photon energy.", "The lowest plasmon is taken as the first energy at which ε₁ rises through zero with an ε₂ under 2, or under 5 if that zero is sharp. The strongest peak of energy loss can lie far higher. Over 8 eV ε₁ often grazes zero, so the plasmon can be many eV wide, and another zero could have counted. Its energy hasn't been tested against measurement."], "structure": {"cell": {"a": 4.535, "b": 4.535, "c": 10.406}, "sites": [["Ba", "2a", 0, 0, 0], ["Zn", "2b", 0, 0.5, 0.2496], ["Ga", "2a", 0, 0, 0.3786], ["Ga", "2b", 0, 0.5, 0.75], ["Si", "2a", 0, 0, 0.6219]], "relaxed_in": "r²SCAN", "starting_structure": "a calculated one from the Alexandria database"}, "values": {"unscreened_plasma_energy_of_free_electrons_eV": 3.66, "least_unscreened_plasma_energy_over_polarisations_eV": 2.83, "polarisation_of_plasmon_and_onset": "along b", "lowest_plasmon_eV": 12.39, "interband_onset_eV": null, "reflectance_percent": {"450 nm": 61, "550 nm": 54, "633 nm": 52, "650 nm": 52}, "permittivity_at_633_nm": {"ε1": 6.8, "ε2": 24}, "interband_ε2": {"0.5 eV": 61, "0.75 eV": 26, "1 eV": 19, "1.25 eV": 19, "1.5 eV": 22, "2 eV": 23, "3 eV": 19, "5 eV": 6.6}, "colour_CIELAB": {"L*": 79, "a*": -1, "b*": -6, "C*": 6}, "sunlight_absorbed_by_an_opaque_piece_percent": 43, "daylight_through_a_10_nm_film_percent": 17, "width_of_hyperbolic_range_eV": 0.16, "absorption_of_a_small_sphere_in_water_um2_per_um3": {"400 to 700 nm": 10, "700 to 1350 nm": 5.3}, "mean_interband_ε2_from_800_to_2500_nm": 25}, "ground_state": {"method": "r²SCAN", "program": "dft", "energy_above_hull_meV_per_atom": 28, "magnetic_order": "none"}, "notes_on_the_results": {"notes": ["The free electrons' plasma energy is 3.66 eV (3.6 along a, 4.4 along b and 2.8 along c). The plasmon is given for light polarised along b, where the crystal conducts best. That polarisation's ε₁ first rises through zero at 1.44 eV, but with an ε₂ of 16 that is too damped to count as a plasmon. The lowest zero that is sharp, or has little loss, is the plasmon at 12.39 eV.", "Up to 8 eV, the mean ε₂ of the transitions between bands has a local peak of 29 at 2.5 eV. For light polarised along b, the ε₂ of the transitions between bands is already over 1 at 0.3 eV, the lowest energy that is looked at, so no onset is given. A clear window, in which it stays under 1 just above the plasmon, is looked for only where the plasmon lies under 5 eV.", "At 633 nm, depending on the polarisation, it reflects 53% along a, 48% along b and 56% along c, a contrast of 8 points.", "The absorption of a small sphere of it in water has no strong, clear peak between 0.5 and 5 eV, but rises to 74 μm² per μm³ by 5 eV. The sphere's plasmon needs ε₁ near −3.5 and a small ε₂.", "From 0.90 eV to 1.06 eV the crystal is hyperbolic: ε₁ is negative for one polarisation and positive for another, and in both larger in size than ε₂. The loss matters least at 0.96 eV, where ε is −8.1 + 24i along a, −26 + 25i along b and 18 + 15i along c. Its lower end is set by the positive ε₁, and just beyond it ε is 16 + 16i along c. Its upper end is set by the negative ε₁, and just beyond it ε is −19 + 19i along b."]}, "run_times": {"this_property": ["r²SCAN single point with independent-particle optics (5 atoms, 600 k-points, 63 bands, k·p interpolation between the k-points): 48 s on 4 vCPUs (AMD EPYC)."]}}